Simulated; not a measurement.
{"formula": "Ba5Y8Mn4O21", "space_group": "I4/m", "property": "core-level shift in X-ray photoemission", "of": {"line": "Y 3d", "reference": "yttrium, in space group 194"}, "method": {"name": "r²SCAN without a U or spin–orbit coupling, with a core electron taken out of one atom in a supercell of 76 atoms, and the valence electrons relaxed (ΔSCF). Our own script subtracts the reference crystal's result", "program": "VASP 6.6.1, with our DFT code and pydefect 0.10.1 for a charged supercell's images", "known_error": "Our only tests on magnets were ten lines of Fe, Co, Ni, NiO, Co₃Sn₂S₂, CuBi₂O₄ and VN (to which r²SCAN gives moments), of which divalent Cu's lay 1.5 eV below the measured one, and the others from 0.7 below to 0.4 above, while in ionic oxides without moments most lines were about 1 eV too high."}, "notes": ["The hole leaves the supercell charged. The screening part includes a correction of +0.43 eV for its periodic images, with the electrons' permittivity of 4.6 to 4.7 that our DFT code gives in PBEsol+U.", "Counted from the valence band's top, as the known error's measurements of such crystals are too, a shift tells as much of that top as of the atom's charge. Counted from the Fermi level, as most spectra are, the line would lie higher by up to that top's real distance from the conduction band. The top is r²SCAN's, whose error differs between kinds of state, so a small shift between two crystals with unlike tops may be the functional's.", "The sites of Y are numbered as the structure lists them, and a value without a site is the mean over its atoms.", "A positive shift is a higher binding energy than the reference's. The initial-state part is from the level's depth in the ground state, and the screening part is positive where the hole is screened less well than in the reference. Satellites, vibrations and surfaces are left out.", "The level's depth is from the crystal's own cell, and the screening part from two runs of the supercell with the same settings, with the hole and without. There the hole's atom is a species of its own, and the others may have softer PAW files.", "The reference was calculated at its measured structure.", "The remaining notes are on the crystal's structure and ground state.", "In our tests on oxides of divalent Mn or Ni, the gap in r²SCAN with a U was mostly too narrow, by up to 1.8 eV.", "r²SCAN+U can choose the wrong magnetic order, or give one to a crystal that really has none."], "caution": "The crystal's structure or ground state is in some doubt; see the notes after the results.", "values": {"binding_energy_from_the_valence_band_top_eV": 156.9, "binding_energy_shift_eV": 1.1, "initial_state_part_eV": -1.01, "screening_part_eV": 2.11, "binding_energy_from_the_valence_band_top_by_site_eV": {"Y1": 156.98, "Y2": 156.82}, "binding_energy_shift_by_site_eV": {"Y1": 1.18, "Y2": 1.02}, "initial_state_part_by_site_eV": {"Y1": -0.93, "Y2": -1.1}, "screening_part_by_site_eV": {"Y1": 2.11, "Y2": 2.12}, "counted_from": "the valence band's top", "reference_counted_from": "the Fermi level"}, "structure": {"cell": {"a": 13.876, "c": 5.751}, "sites": [["Ba", "2a", 0, 0, 0], ["Ba", "8h", 0.139, 0.4657, 0], ["Y", "8h", 0.1696, 0.7519, 0], ["Y", "8h", 0.3582, 0.5889, 0], ["Mn", "8h", 0.0402, 0.2492, 0], ["O", "2b", 0, 0, 0.5], ["O", "8h", 0.038, 0.6269, 0], ["O", "16i", 0.0485, 0.8222, 0.2511], ["O", "16i", 0.1489, 0.2574, 0.2507]], "relaxed_in": "r²SCAN+U (U = 1.7 eV on Mn)", "starting_structure": "a calculated one from the Materials Project"}, "ground_state": {"method": "r²SCAN+U", "program": "our DFT code", "energy_above_hull_meV_per_atom": 0, "magnetic_order": "antiferromagnetic"}, "notes_on_the_results": {"notes": ["The spins were started in the crystal's antiferromagnetic order, but without its U. The reference, yttrium, is calculated with no moments allowed, so any shift includes what the moments themselves do.", "The remaining notes are on the crystal's structure and ground state.", "In rougher runs, whose k-points may differ, another magnetic order lies only 2.0 meV per Mn above the one that is given, and has a gap in r²SCAN+U that is about 0.3 eV narrower."]}, "run_times": {"this_property": ["Our DFT code, PBEsol+U DFPT permittivity and Born charges with their ground state (76 atoms, 18 k-points, further k-points of its own for the field's response, spin-polarised): 13 min on 16 vCPUs (AMD EPYC).", "pydefect, image-charge correction: 3 s on 4 vCPUs (AMD EPYC).", "Its runs, timed or not, include those on its reference."]}}